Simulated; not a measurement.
{"formula": "Ba2Au2Al6Si3", "space_group": "I4mm", "property": "electric field gradients and quadrupole couplings", "method": {"name": "r²SCAN", "program": "dft", "known_error": "These runs use's own PAW data, which differ from the ground state's."}, "notes": ["The gradients are for atoms at rest. Vzz is the tensor's principal value of largest size. A coupling is the size of eQVzz/h, for the isotope's tabulated quadrupole moment Q (Stone, IAEA, INDC(NDS)-0833, 2021). A site's number counts its element's sites in the structure's order.", "Spin–orbit coupling is left out, which can move the gradients at and beside Au. In our tests it moved some heavy elements' by next to nothing, and Bi's in Bi₂Se₃ by over half."], "caution": "Some of these results are doubtful; see the notes after them.", "values": {"sites": {"Ba1": {"Vzz_1e21_V_per_m2": 3.4, "asymmetry": 0.0, "isotope": "137Ba", "quadrupole_coupling_size_MHz": 19.4, "highest_NQR_line_MHz": 9.7}, "Ba2": {"Vzz_1e21_V_per_m2": 5.92, "asymmetry": 0.0, "isotope": "137Ba", "quadrupole_coupling_size_MHz": 33.8, "highest_NQR_line_MHz": 16.9}, "Au1": {"Vzz_1e21_V_per_m2": 6.39, "asymmetry": 0.0, "Vzz_axis": "along c", "isotope": "197Au", "quadrupole_coupling_size_MHz": 84.5, "highest_NQR_line_MHz": 42.2}, "Au2": {"Vzz_1e21_V_per_m2": 6.34, "asymmetry": 0.0, "Vzz_axis": "along c (towards a neighbouring Si)", "isotope": "197Au", "quadrupole_coupling_size_MHz": 83.8, "highest_NQR_line_MHz": 41.9}, "Al1": {"Vzz_1e21_V_per_m2": 2.08, "asymmetry": 0.37, "isotope": "27Al", "quadrupole_coupling_size_MHz": 7.39, "highest_NQR_line_MHz": 2.16}, "Al2": {"Vzz_1e21_V_per_m2": -1.05, "asymmetry": 0.88, "isotope": "27Al", "quadrupole_coupling_size_MHz": 3.72, "highest_NQR_line_MHz": 1.0}, "Al3": {"Vzz_1e21_V_per_m2": -0.92, "asymmetry": 0.02, "isotope": "27Al", "quadrupole_coupling_size_MHz": 3.28, "highest_NQR_line_MHz": 0.983}, "Si1": {"Vzz_1e21_V_per_m2": 2.74, "asymmetry": 0.0}, "Si2": {"Vzz_1e21_V_per_m2": 2.74, "asymmetry": 0.0}, "Si3": {"Vzz_1e21_V_per_m2": 0.15, "asymmetry": 0.0}}}, "structure": {"cell": {"a": 4.419, "c": 27.629}, "sites": [["Ba", "2a", 0, 0, 0], ["Ba", "2a", 0, 0, 0.2986], ["Au", "2a", 0, 0, 0.1455], ["Au", "2a", 0, 0, 0.7498], ["Al", "4b", 0, 0.5, 0.0968], ["Al", "4b", 0, 0.5, 0.1994], ["Al", "4b", 0, 0.5, 0.3992], ["Si", "2a", 0, 0, 0.4482], ["Si", "2a", 0, 0, 0.5444], ["Si", "2a", 0, 0, 0.8495]], "relaxed_in": "r²SCAN", "starting_structure": "a calculated one, made by putting other elements into a structure from the Materials Project or the Crystallography Open Database and relaxing it with the learned potential PET-OMat"}, "ground_state": {"method": "r²SCAN", "program": "dft", "energy_above_hull_meV_per_atom": 33, "magnetic_order": "none"}, "notes_on_the_results": {"notes": ["At Au2, a coarser mesh of k-points changes the gradient by 7%.", "By Löwdin's projections in the DFT code, Au1's d orbitals hold 9.48 electrons, and dxy + dx²−y² − (dxz + dyz)/2 − dz² is −0.03, with z along the axis of Vzz; Au2's d orbitals hold 9.57 electrons, and dxy + dx²−y² − (dxz + dyz)/2 − dz² is −0.02, with z along the axis of Vzz. These counts move charge from anions to cations, so they compare only between sites with like neighbours, and to about 0.03 electron. A positive imbalance makes Vzz more positive, but uneven p orbitals, which aren't counted, often outweigh it.", "The gradient at Au1 and Au2 is less sure than the known error says. Those of linear gold(I) were 11 to 38% too small, and those of square-planar gold(III) up to 1.9 mm/s off, most of all where the measured one is near zero.", "At Ba1, Ba2, Al1, Al2, Al3, Si1, Si2 and Si3, a coarser mesh of k-points may change the gradient by up to a quarter, or by 0.04 × 10²¹ V/m² where it is small.", "Where the asymmetry is near 1, Vzz's sign and axis say little."]}, "run_times": {"this_property": ["r²SCAN single point with electric field gradients (13 atoms, 675 k-points): 33 s on 4 vCPUs (Intel Xeon).", "r²SCAN single point with electric field gradients on a coarser k-mesh as a check (13 atoms, 324 k-points): 18 s on 4 vCPUs (Intel Xeon).", "r²SCAN single point (13 atoms, 324 k-points): 43 s on 4 vCPUs (AMD EPYC).", "Together these used 6.3 vCPU-minutes."]}}